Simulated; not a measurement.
{"material": "amorphous Ga₁₃In₈Se₇₉", "family": "infrared chalcogenide glasses", "design": {"base": "Se", "second": "Ga", "second_percent": 13, "third": "In", "third_percent": 8, "fourth": null, "fourth_percent": 0}, "nominal_atomic_percent": {"Ga": 13.0, "In": 8.0, "Se": 79.0}, "method": "One cell of this glass, which learned potentials quenched from the melt and DFT then relaxed. One cell's values scatter about the glass's. The melts were cooled under a load, which was chosen to bring six trial glasses near their measured densities. So fast a quench leaves more disorder than a real glass has, and the composition may really crystallise or unmix. VASP then calculated the cells in r²SCAN+rVV10 at one k-point, without spin. A cell counts as relaxed if no force is over 0.15 eV/Å. A learned potential proposes how the ions follow a strain or a field, and directions in which it slides are pinned. That can leave one cell's modulus a fifth too high. The moduli are Voigt's averages, an upper bound. Neighbours are counted within 0.4 Å of the sum of their covalent radii but not across four-membered rings, and their means are over the atoms. The mean bond length averages each kind of bond's median. The formation energy is from the elements' crystals and molecules, whose runs had their own cutoff and k-meshes, with no correction. The electrons' responses are plain r²SCAN's. The spectrum is of independent electrons on a finer mesh, with the empty bands raised by HSE06's shift. Tauc's line is fitted where α is 100,000 to 400,000 per cm. The index is at 1550 nm, from that spectrum alone. The index leaves out the defects' absorption, below the Tauc gap or under 0.25 eV in r²SCAN. A nearly gapless cell's index can be a fifth from the others'.", "check_against_measurements": {"summary": "Against measurements on chalcogenide films and glasses, this method's mean error, and its root-mean-square error in a change, were: density 3% low and 4% (32 cases, and 1 with no value); Young's modulus 14% low and 20% (32 cases); index 7% high and 11% (18 cases); dielectric constant κ 4% high and 24% (8 cases, and 2 with no value); Tauc gap 22% low and 29% (27 cases). Over amorphous materials of all sorts, they were 1% high and 2% for 50 bond lengths, and 1% high and 13% for 53 coordination numbers. Between like materials the Tauc gap did no better than predicting no change. There were too few cases to judge dielectric constant κ. No formation energy or thermal conductivity was compared.", "properties": {"density": {"bar": "met", "least_change_taken_as_resolved": "10%"}, "Young's modulus": {"bar": "missed, with an error in a change of 20%, against a bar of 13% and 44% for predicting no change", "least_change_taken_as_resolved": "22%"}, "refractive index": {"bar": "missed, with an error in a change of 11%, against a bar of 3.5% and 22% for predicting no change", "least_change_taken_as_resolved": "13%"}, "mean bond length": {"bar": "missed, with an error in a change of 2.7% among films, against a bar of 2% and 22% for predicting no change", "least_change_taken_as_resolved": "4%"}, "mean coordination number": {"bar": "missed, with an error in a change of 13% (15% among films), against a bar of 10% and 69% for predicting no change", "least_change_taken_as_resolved": "17%"}}, "failed": {"Tauc gap, between like materials": "an error in a change of 29%, against a bar of 9% and 24% for predicting no change"}}, "atoms_in_the_cell": {"Ga": 14, "In": 8, "Se": 81}, "density_g_per_cm3": 4.749, "youngs_modulus_gpa": 23.535, "mean_coordination": 2.757, "mean_bond_length_angstrom": 2.493, "formation_energy_ev_per_atom": -0.254, "bulk_modulus_gpa": 17.823, "shear_modulus_gpa": 9.194, "failures": [], "structure_from_the_learned_potential": {"cubic_cell_side_angstrom": 14.271, "positions_angstrom": {"Ga": [[1.034, 0.565, 9.044], [0.126, 4.44, 1.109], [0.983, 5.537, 12.011], [3.937, 2.675, 9.915], [8.634, 7.437, 0.47], [5.079, 10.902, 5.088], [7.512, 0.754, 2.985], [8.954, 3.466, 0.611], [7.667, 11.055, 1.642], [1.282, 2.103, 12.48], [2.709, 5.156, 3.259], [3.586, 1.824, 3.79], [13.373, 12.783, 13.147], [12.241, 6.901, 13.47]], "In": [[10.948, 7.587, 8.313], [10.163, 13.871, 0.044], [1.803, 12.557, 3.89], [6.215, 5.09, 2.323], [11.085, 10.092, 14.094], [3.655, 13.983, 11.579], [12.224, 2.655, 13.178], [0.329, 9.084, 12.987]], "Se": [[6.664, 0.887, 7.003], [1.129, 12.787, 0.296], [13.327, 8.613, 7.95], [0.405, 4.719, 3.448], [6.84, 4.163, 7.876], [12.134, 12.367, 1.015], [13.097, 8.54, 0.801], [11.813, 11.519, 8.979], [2.604, 4.444, 9.087], [1.628, 5.856, 14.255], [1.569, 0.72, 3.175], [14.094, 2.433, 8.208], [13.276, 12.399, 4.861], [14.13, 3.548, 11.228], [7.208, 1.242, 11.643], [0.228, 6.786, 7.07], [6.236, 3.401, 10.033], [6.726, 9.395, 9.532], [3.682, 2.328, 12.359], [7.143, 10.977, 13.564], [3.319, 2.857, 5.981], [7.107, 7.13, 9.699], [9.052, 1.448, 7.133], [1.185, 11.168, 9.467], [0.392, 12.763, 7.948], [10.708, 1.945, 1.177], [11.658, 4.907, 6.561], [12.917, 10.763, 11.924], [6.66, 12.963, 7.647], [11.81, 0.103, 12.189], [3.866, 3.423, 2.013], [6.165, 13.584, 10.815], [8.919, 5.503, 1.952], [4.482, 8.67, 5.706], [0.28, 1.966, 5.942], [6.433, 7.592, 13.796], [5.896, 6.271, 7.796], [1.334, 10.46, 2.4], [10.587, 12.77, 7.542], [1.264, 8.71, 3.932], [2.912, 9.015, 13.059], [11.175, 5.083, 8.874], [0.204, 2.069, 0.359], [12.308, 10.546, 3.613], [7.467, 0.203, 13.814], [13.552, 7.17, 11.425], [9.818, 0.311, 8.978], [5.532, 7.511, 3.17], [9.449, 7.791, 6.177], [3.88, 5.073, 5.408], [10.238, 9.733, 9.84], [8.493, 10.281, 8.246], [3.412, 7.256, 2.205], [9.612, 5.515, 5.606], [12.204, 1.526, 5.384], [8.477, 4.063, 12.609], [6.857, 2.009, 0.927], [2.695, 9.486, 7.107], [5.336, 10.815, 2.524], [9.25, 11.68, 12.79], [4.65, 13.067, 2.02], [3.442, 9.207, 10.808], [12.391, 0.007, 3.672], [0.924, 14.206, 11.391], [9.317, 9.308, 1.97], [8.643, 2.519, 4.125], [8.812, 13.037, 2.486], [3.359, 12.305, 5.907], [3.519, 11.45, 9.953], [10.092, 7.771, 12.809], [10.383, 3.345, 11.396], [3.119, 5.788, 10.95], [7.271, 11.647, 5.753], [12.084, 4.927, 0.457], [13.219, 8.856, 4.796], [6.637, 3.725, 4.563], [2.294, 7.408, 8.044], [3.423, 0.615, 8.766], [5.778, 5.354, 13.976], [3.284, 12.39, 13.699], [5.418, 0.069, 4.006]]}}, "structure_relaxed_by_dft": {"cubic_cell_side_angstrom": 14.259, "positions_angstrom": {"Ga": [[1.137, 0.67, 9.046], [0.067, 4.506, 0.99], [0.936, 5.614, 11.894], [4.109, 2.739, 9.898], [8.619, 7.489, 0.508], [5.08, 10.821, 5.132], [7.446, 0.809, 2.907], [8.988, 3.492, 0.639], [7.652, 11.0, 1.632], [1.366, 2.186, 12.416], [2.544, 5.084, 3.278], [3.515, 1.826, 3.754], [13.381, 12.743, 13.407], [12.184, 6.963, 13.378]], "In": [[10.87, 7.521, 8.298], [10.232, 13.811, 0.22], [2.227, 12.509, 3.466], [6.23, 5.136, 2.338], [11.093, 10.1, 14.177], [3.666, 13.992, 11.474], [12.236, 2.553, 13.173], [0.419, 9.023, 13.153]], "Se": [[6.713, 0.772, 7.038], [1.252, 13.139, 0.321], [13.109, 8.461, 6.993], [0.22, 4.827, 3.34], [6.934, 4.149, 7.787], [12.161, 12.259, 1.236], [13.035, 8.428, 0.883], [12.018, 11.49, 8.789], [2.846, 4.556, 9.016], [1.582, 5.956, 14.157], [1.456, 0.71, 3.317], [14.195, 2.584, 8.232], [13.339, 12.409, 4.823], [14.12, 3.59, 11.178], [7.364, 0.984, 11.532], [0.304, 6.616, 6.794], [6.477, 3.4, 9.958], [6.74, 9.366, 9.685], [3.792, 2.356, 12.329], [7.177, 10.816, 13.55], [3.235, 2.877, 5.976], [6.704, 7.043, 9.872], [9.086, 1.374, 7.099], [1.111, 11.403, 9.688], [0.493, 12.836, 7.939], [10.737, 1.981, 1.243], [11.657, 4.82, 6.614], [13.051, 10.792, 12.079], [6.758, 12.813, 7.648], [11.845, 0.015, 12.294], [3.807, 3.459, 2.017], [6.205, 13.386, 10.805], [8.918, 5.543, 1.977], [4.349, 8.633, 5.879], [0.322, 1.743, 6.04], [6.459, 7.573, 13.689], [5.897, 6.256, 7.736], [1.404, 10.454, 2.09], [10.651, 12.751, 7.534], [1.716, 8.551, 3.435], [3.033, 9.047, 13.023], [11.174, 5.038, 8.924], [0.31, 2.14, 0.334], [11.51, 10.821, 4.732], [7.586, 0.199, 13.793], [13.547, 7.316, 11.359], [9.912, 0.303, 8.975], [5.559, 7.539, 3.282], [9.124, 7.564, 6.32], [3.453, 5.161, 5.527], [10.442, 9.643, 9.875], [8.58, 10.095, 8.405], [3.391, 7.321, 2.255], [9.677, 5.436, 5.51], [12.236, 1.564, 5.429], [8.613, 4.264, 12.63], [6.852, 2.055, 0.821], [2.506, 9.58, 7.072], [5.328, 10.701, 2.528], [9.247, 11.69, 12.828], [4.672, 12.993, 1.985], [3.495, 9.175, 10.756], [12.329, 14.234, 3.734], [0.941, 0.049, 11.371], [9.32, 9.298, 2.055], [8.601, 2.529, 4.106], [8.724, 13.026, 2.517], [3.338, 12.275, 5.783], [3.508, 11.412, 9.872], [10.037, 7.876, 12.813], [10.219, 3.126, 11.39], [3.149, 5.839, 10.956], [7.308, 11.47, 5.746], [12.022, 4.914, 0.259], [12.545, 8.804, 4.628], [6.602, 3.71, 4.549], [1.85, 7.683, 8.261], [3.553, 0.687, 8.726], [5.729, 5.365, 13.991], [3.248, 12.378, 13.619], [5.377, 0.115, 3.973]]}}, "run_times": ["melt and quench on a learned NEP in LAMMPS, and an anneal on PET-MAD-S 1.6, 6 runs (97 to 103 atoms): 756 to 872 s each on 4 vCPUs (AMD EPYC, Intel Xeon).", "r²SCAN+rVV10 relaxation in VASP, 6 runs (97 to 103 atoms): 851 to 2,052 s each on 16 vCPUs (AMD EPYC, Intel Xeon).", "r²SCAN response to a field in VASP (97 atoms): 2,416 s on 16 vCPUs (AMD EPYC).", "r²SCAN+rVV10 force constants in VASP (97 atoms): 683 s on 16 vCPUs (AMD EPYC).", "r²SCAN+rVV10 elastic constants in VASP, 6 runs (97 to 103 atoms): 863 to 1,478 s each on 16 vCPUs (AMD EPYC, Intel Xeon).", "HSE06 levels in VASP, 4 runs (97 to 103 atoms): 120 to 1,291 s each on 16 vCPUs (AMD EPYC, Intel Xeon).", "r²SCAN optical spectrum in VASP, 4 runs (97 to 103 atoms): 648 to 1,193 s each on 16 vCPUs (AMD EPYC).", "r²SCAN response to a field in VASP, with no result, 3 runs: 81 to 150 s each on 16 vCPUs (AMD EPYC, Intel Xeon)."]}